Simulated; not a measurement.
{"formula": "AlPO4", "space_group": "P3_121", "property": "Raman spectrum", "method": {"name": "harmonic modes at Γ, from force constants, Born charges and Raman tensors by perturbation theory in r²SCAN, with Placzek's formula for a powder's areas at 532 nm and 300 K, off resonance", "program": "The DFT code, with our own scripts for the modes, their symmetries and their areas", "known_error": "In our tests on 40 insulators, half of 110 measured Raman lines were met within 1.4%, and nine in ten within 7%; the line of largest area was the one that is measured strongest in 8 of 10 crystals (whose spectra we took from memory), and no efficiency was set against a measured one."}, "notes": ["Strongest means of largest area. Widths aren't calculated, and a narrow line may stand taller.", "Only a few kinds of bond are examined in naming a mode's motion, so it may also stretch others.", "Stability away from Γ wasn't calculated.", "The remaining notes are on the crystal's structure and ground state.", "The gap in r²SCAN is typically 20 to 30% too narrow, by our tests."], "caution": "Some of these results are doubtful; see the notes after them.", "structure": {"cell": {"a": 4.952, "c": 10.972}, "sites": [["Al", "3a", 0.4658, 0, "1/3"], ["P", "3b", 0.4659, 0, "5/6"], ["O", "6c", 0.1229, 0.7069, 0.2694], ["O", "6c", 0.1557, 0.7413, 0.7833]], "relaxed_in": "r²SCAN", "starting_structure": "a measured one from the Crystallography Open Database"}, "values": {"lines_allowed_by_symmetry": 25, "strongest_line_cm-1": 224, "strongest_line_percent_of_area": 27, "strongest_line_efficiency_1e-9_per_cm_per_sr": 21, "total_efficiency_1e-9_per_cm_per_sr": 80, "lines": [{"frequency_cm-1": 109, "symmetry": "E", "area_percent_of_strongest": 8, "kinetic_energy_and_motion": "O 80%, P 16%"}, {"frequency_cm-1": 123, "symmetry": "E", "area_percent_of_strongest": 12, "kinetic_energy_and_motion": "O 81%; turns PO₄ groups"}, {"frequency_cm-1": 160, "symmetry": "E", "area_percent_of_strongest": "<1", "kinetic_energy_and_motion": "O 67%, P 17%, Al 16%"}, {"frequency_cm-1": 164, "symmetry": "A1", "area_percent_of_strongest": 13, "kinetic_energy_and_motion": "O 70%, P 30%; shifts PO₄ groups"}, {"frequency_cm-1": 197, "symmetry": "E", "area_percent_of_strongest": 4, "kinetic_energy_and_motion": "O 88%; turns PO₄ groups"}, {"frequency_cm-1": 224, "symmetry": "A1", "area_percent_of_strongest": 100, "kinetic_energy_and_motion": "O 84%; turns PO₄ groups"}, {"frequency_cm-1": 307, "symmetry": "E", "area_percent_of_strongest": 2, "kinetic_energy_and_motion": "O 81%"}, {"frequency_cm-1": 334, "symmetry": "A1", "area_percent_of_strongest": 1, "kinetic_energy_and_motion": "Al 49%, O 48%"}, {"frequency_cm-1": 370, "symmetry": "E", "area_percent_of_strongest": 7, "kinetic_energy_and_motion": "O 51%, Al 47%"}, {"frequency_cm-1": 414, "symmetry": "E", "area_percent_of_strongest": 10, "kinetic_energy_and_motion": "O 91%; bends PO₄ groups"}, {"frequency_cm-1": 435, "symmetry": "A1", "area_percent_of_strongest": 31, "kinetic_energy_and_motion": "O 96%; bends PO₄ groups"}, {"frequency_cm-1": 459, "symmetry": "A1", "area_percent_of_strongest": 91, "kinetic_energy_and_motion": "O 91%; bends PO₄ groups"}, {"frequency_cm-1": 460, "symmetry": "E", "area_percent_of_strongest": 2, "kinetic_energy_and_motion": "O 85%; bends PO₄ groups"}, {"frequency_cm-1": 465, "symmetry": "E", "area_percent_of_strongest": 3, "kinetic_energy_and_motion": "O 66%, Al 25%; bends PO₄ groups"}, {"frequency_cm-1": 563, "symmetry": "E", "area_percent_of_strongest": 2, "kinetic_energy_and_motion": "O 50%, Al 37%"}, {"frequency_cm-1": 652, "symmetry": "E", "area_percent_of_strongest": 2, "kinetic_energy_and_motion": "O 35%, Al 33%, P 32%"}, {"frequency_cm-1": 705, "symmetry": "E", "area_percent_of_strongest": "<1", "kinetic_energy_and_motion": "O 40%, Al 33%, P 27%; stretches Al–O"}, {"frequency_cm-1": 729, "symmetry": "A1", "area_percent_of_strongest": "<1", "kinetic_energy_and_motion": "O 42%, P 31%, Al 28%; bends PO₄ groups"}, {"frequency_cm-1": 750, "symmetry": "E", "area_percent_of_strongest": "<1", "kinetic_energy_and_motion": "O 39%, Al 32%, P 29%; bends PO₄ groups"}, {"frequency_cm-1": 1098, "symmetry": "E", "area_percent_of_strongest": 4, "kinetic_energy_and_motion": "O 68%, P 31%; stretches P–O antisymmetrically"}, {"frequency_cm-1": 1103, "symmetry": "A1", "area_percent_of_strongest": 12, "kinetic_energy_and_motion": "O 75%, P 24%; stretches P–O antisymmetrically"}, {"frequency_cm-1": 1106, "symmetry": "E", "area_percent_of_strongest": 5, "kinetic_energy_and_motion": "O 70%, P 29%; stretches P–O antisymmetrically"}, {"frequency_cm-1": 1109, "symmetry": "A1", "area_percent_of_strongest": 52, "kinetic_energy_and_motion": "O 96%; stretches P–O"}, {"frequency_cm-1": 1130, "symmetry": "E", "area_percent_of_strongest": 1, "kinetic_energy_and_motion": "O 91%; stretches P–O symmetrically"}, {"frequency_cm-1": 1229, "symmetry": "E", "area_percent_of_strongest": 10, "kinetic_energy_and_motion": "O 66%, P 33%; stretches P–O antisymmetrically"}], "optical_modes_by_where_symmetry_allows_them": {"Raman": "8A1", "infrared": "9A2", "Raman and infrared": "17E"}, "mean_electronic_permittivity": 2.32}, "measured": ["Measured: electronic permittivity 2.35 (along c, optical value quoted from Weber's handbook).", "Measured: electronic permittivity 2.32 (in the basal plane, optical value quoted from Weber's handbook)."], "ground_state": {"method": "r²SCAN", "program": "dft", "energy_above_hull_meV_per_atom": 0, "magnetic_order": "none"}, "notes_on_the_results": {"notes": ["The line at 459 cm⁻¹ is 91% as strong as the strongest, so a small error could make them change places.", "In the vibration at 224 cm⁻¹, with the largest move of an atom taken as 0.1 Å, the first-order changes of length include +0.02 to +0.03 Å for Al–O (1.74 Å long).", "For the three strongest lines, the sites with at least 15% of the kinetic energy are: O2 (44%) and O1 (41%) in the A1 line at 224 cm⁻¹; O1 (49%) and O2 (41%) in the A1 line at 459 cm⁻¹; O2 (78%) and O1 (18%) in the A1 line at 1109 cm⁻¹. An element's sites are numbered in the structure's order.", "Polar modes are given at their transverse frequencies, with only the Raman area that is scattered within about 15 cm⁻¹ of those. Their longitudinal and oblique waves scatter at other frequencies, up to 1245 cm⁻¹, and are left out of the lines, the total and the shares."]}, "run_times": {"this_property": ["r²SCAN DFPT Γ-point phonons, permittivity and Born charges with their ground state (18 atoms, 75 k-points, further k-points of its own for the field's response): 34 s on 16 vCPUs (AMD EPYC).", "r²SCAN DFPT Raman tensors and χ⁽²⁾ with their ground state (18 atoms, 32 k-points, further k-points of its own for the field's response): 47 s on 16 vCPUs (Intel Xeon).", "Together these used 22 vCPU-minutes."]}}